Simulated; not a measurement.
{"formula": "AgAu12Al6", "space_group": "R-3", "property": "orbital make-up of the electronic states", "method": {"name": "r²SCAN, with Löwdin's projections of the states", "program": "our DFT code", "known_error": "In our tests on 61 crystals, our DFT code and VASP agreed within 0.05 eV on a centre and 1 point on a share nine times in ten, but another choice of orbitals often changes a share by 10 to 60% of itself, and typically moves a centre by 0.1 eV, or by 0.3 for an early metal's d and 0.7 for a metal's p."}, "notes": ["Our DFT code projects the states on free atoms' orbitals, made orthogonal by Löwdin's method, and our own script averages over energy, so counts and shares are approximate.", "A shell's centre is the mean energy of the middle 80% of its filled states, over all its element's atoms, and its marks are the means around their 10% and 90% points. Its count includes its share of the bonds, so a formally empty shell has one too.", "Energies are from the Fermi level, and states are counted down to −12 eV, or −17 for Al 3p. A shell may have gaps between its marks, so its centre is a mean and needn't be a level. Weight in a distant band can pull a mark far out, and the centre too.", "Densities of states are of both spins, and are converged to about 5%, except beside narrow peaks and in dips. Those at the Fermi level are averaged over about 0.1 eV, so beside a steep edge they take in its tail.", "These states are calculated without spin–orbit coupling, which would split Au 5d."], "caution": "Some of these results are doubtful; see the notes after them.", "structure": {"cell": {"a": 12.047, "c": 7.843}, "sites": [["Ag", "3a", 0, 0, 0], ["Au", "18f", 0.017, 0.1458, 0.3468], ["Au", "18f", 0.0587, 0.5002, 0.6807], ["Al", "18f", 0.0222, 0.7475, 0.2802]], "relaxed_in": "r²SCAN", "starting_structure": "a calculated one from the Alexandria database"}, "values": {"filled_shells": {"Ag 4d": {"electrons_per_atom": 9.9, "centre_eV": -4.32, "lower_mark_eV": -6.0, "upper_mark_eV": -3.1}, "Au 5d": {"electrons_per_atom": 9.7, "centre_eV": -5.08, "lower_mark_eV": -6.8, "upper_mark_eV": -3.2}, "Al 3p": {"electrons_per_atom": 2.4, "centre_eV": -4.45, "lower_mark_eV": -8.2, "upper_mark_eV": -0.7}}, "states_at_the_fermi_level_per_eV_per_atom": 0.27, "mean_states_per_eV_per_atom_in_ranges_from_the_fermi_level": {"−1.5 to 0 eV": 0.3, "−0.3 to 0 eV": 0.28, "0 to 0.3 eV": 0.28, "0 to 1.5 eV": 0.26}, "shares_at_the_fermi_level_percent": {"Al 3p": 39, "Au 5d": 18, "Ag 4d": 1, "the rest": 42}, "states_at_the_fermi_level_per_eV_per_atom_of_its_element": {"Ag 4d": 0.043, "Au 5d": 0.077, "Al 3p": 0.33}}, "ground_state": {"method": "r²SCAN", "program": "our DFT code", "energy_above_hull_meV_per_atom": 81, "magnetic_order": "none"}, "notes_on_the_results": {"notes": ["Within 1.5 eV of the Fermi level the density of states, per eV and atom and averaged over about 0.1 eV, is highest (0.32) at the lower end of that range. Within 1.5 eV of the Fermi level it is lowest (0.23) at +0.45 eV.", "The rest of the states lies in shells that aren't named, such as most elements' outer s, or in no orbital, as between the atoms. At the Fermi level it is so large that the named shells are a poor description. Most metals' empty p shells aren't projected on, so their neighbours' counts and shares take in part of that weight."]}, "run_times": {"this_property": ["Our DFT code, r²SCAN single point with density of states (19 atoms, 6×6×6 k-mesh, 11×11×11 k-mesh for the density of states): 2.0 min on 16 vCPUs (Intel Xeon)."]}}